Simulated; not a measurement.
{"material": "amorphous Ga₀.₆Sr₀.₄O₁.₃ on GaN", "family": "amorphous insulators on GaN and silicon carbide", "design": {"channel": "GaN", "host": "Ga", "guest": "Sr", "share": 0.4, "nitrogen": 0}, "what": "one periodic stack of amorphous Ga₀.₆Sr₀.₄O₁.₃ and GaN(0001), with two interfaces", "formula": "Ga150Sr20H18N120O74", "method": "Quenched from the melt with the learned potential PET-MAD, and partly relaxed in r²SCAN with the channel's inner planes held. The barriers use this stack's line-up, HSE06 edges for the channel, and dielectric-dependent PBE0 edges for the vibrating glass. The channel is two mirrored halves, whose backs are capped with hydrogen and face each other across a gap.", "check_against_measurements": {"summary": "Barriers for holes were compared with 18 photoemission values from three groups, mostly of simple oxides on GaN. A change of insulator within one group's values was 0.63 eV off, against 1.03 eV for predicting no change, but among the metal oxides alone it was hardly better than predicting no change. Barriers for electrons failed the same check (1.6 eV off, no better than no change), and oxynitrides, the interface's own dipole and the other properties are unchecked.", "properties": {"barrier for holes": {"bar": "missed, with an error in a change of 0.63 eV, where 0.5 was allowed and predicting no change gives 1.03", "least_change_taken_as_resolved": "0.65 eV"}}, "failed": {"barrier for electrons": "an error in a change of 1.63 eV, against a bar of 0.50 and 1.60 for predicting no change"}}, "known_limit": "Against 12 measured cases on GaN and SiC, ten of this method's conduction edges were within about 0.8 eV, as often high as low. MgO's was about 3 eV too low, and that of an oxide of Al and Ti 1.5 eV too high. So a change in the barrier for electrons between insulators was no better than predicting none.", "caveats": ["By our own rule, a cell is partly crystallised if its cations' strongest Bragg peak is over half a perfect crystal's. Glassy ones have 0.15 to 0.4 of it, and some lie between.", "The hybrid's gaps of these glasses can miss those of real films by about 2 eV either way. Silica's is 9.9 eV against a measured 8.9 (Afanas'ev and Stesmans, 2000), and MgO's barriers on GaN are 2.3 eV for holes and 0.1 for electrons, against a measured 1.2 and 2.8 (Supardan and colleagues, 2019)."], "against_photoemission": "This very pair wasn't compared. In the check's Ga₂O₃ on GaN, the insulator's conduction edge over the channel's valence edge is 0.38 eV below one group's measured value, and the barrier for holes is within 0.1 eV of one group's measured value. This design may miss by another amount.", "quench_ps": 13.8, "partly_crystallised": false, "strongest_bragg_peak_of_the_cations": 0.244, "barriers_ev": {"electrons": 0.744, "holes": 1.113}, "r2scan_gap_at_one_k_point_ev": 2.224, "largest_force_left_ev_angstrom": 0.074, "structure_from_learned_potential": {"lattice_angstrom": [[9.567, 5.524, 0.0], [-9.567, 5.524, 0.0], [0.0, 0.0, 48.648]], "sites_fractional": [["Ga", 0.9941, 0.4972, 0.575], ["Ga", 0.1665, 0.8332, 0.5755], ["Ga", 0.0055, 0.0069, 0.5761], ["Ga", 0.1675, 0.3394, 0.5751], ["Ga", 0.3375, 0.6721, 0.5759], ["Ga", 0.334, 0.1696, 0.576], ["Ga", 0.504, 0.504, 0.5785], ["Ga", 0.6687, 0.8352, 0.5767], ["Ga", 0.5013, 0.0024, 0.5764], ["Ga", 0.6605, 0.329, 0.5767], ["Ga", 0.8356, 0.6764, 0.5757], ["Ga", 0.8339, 0.1681, 0.5774], ["N", 0.1653, 0.6654, 0.5632], ["N", 0.3337, 0.0011, 0.5639], ["N", 0.1699, 0.1718, 0.5628], ["N", 0.3382, 0.5059, 0.5638], ["N", 0.5035, 0.8378, 0.5633], ["N", 0.4987, 0.336, 0.5634], ["N", 0.667, 0.6704, 0.5631], ["N", 0.8359, 0.0017, 0.5641], ["N", 0.668, 0.1674, 0.563], ["N", 0.828, 0.5018, 0.5643], ["N", 0.0042, 0.8396, 0.5626], ["N", 0.997, 0.3332, 0.5628], ["Ga", 0.1667, 0.6664, 0.5231], ["Ga", 0.3337, 0.0003, 0.5234], ["Ga", 0.1672, 0.167, 0.523], ["Ga", 0.3348, 0.5009, 0.5236], ["Ga", 0.5008, 0.8341, 0.5233], ["Ga", 0.5, 0.3343, 0.5235], ["Ga", 0.6662, 0.6669, 0.5234], ["Ga", 0.8336, 0.0002, 0.5237], ["Ga", 0.6672, 0.1669, 0.5234], ["Ga", 0.832, 0.5, 0.5236], ["Ga", 0.0005, 0.8342, 0.5229], ["Ga", 0.9991, 0.3326, 0.523], ["N", 0.0, 0.5, 0.5102], ["N", 0.1667, 0.8333, 0.5102], ["N", 0.0, 0.0, 0.5102], ["N", 0.1667, 0.3333, 0.5102], ["N", 0.3333, 0.6667, 0.5102], ["N", 0.3333, 0.1667, 0.5102], ["N", 0.5, 0.5, 0.5102], ["N", 0.6667, 0.8333, 0.5102], ["N", 0.5, 0.0, 0.5102], ["N", 0.6667, 0.3333, 0.5102], ["N", 0.8333, 0.6667, 0.5102], ["N", 0.8333, 0.1667, 0.5102], ["Ga", 0.0, 0.5, 0.47], ["Ga", 0.1667, 0.8333, 0.47], ["Ga", 0.0, 0.0, 0.47], ["Ga", 0.1667, 0.3333, 0.47], ["Ga", 0.3333, 0.6667, 0.47], ["Ga", 0.3333, 0.1667, 0.47], ["Ga", 0.5, 0.5, 0.47], ["Ga", 0.6667, 0.8333, 0.47], ["Ga", 0.5, 0.0, 0.47], ["Ga", 0.6667, 0.3333, 0.47], ["Ga", 0.8333, 0.6667, 0.47], ["Ga", 0.8333, 0.1667, 0.47], ["N", 0.1667, 0.6667, 0.4568], ["N", 0.3333, 1.0, 0.4568], ["N", 0.1667, 0.1667, 0.4568], ["N", 0.3333, 0.5, 0.4568], ["N", 0.5, 0.8333, 0.4568], ["N", 0.5, 0.3333, 0.4568], ["N", 0.6667, 0.6667, 0.4568], ["N", 0.8333, 1.0, 0.4568], ["N", 0.6667, 0.1667, 0.4568], ["N", 0.8333, 0.5, 0.4568], ["N", 0.0, 0.8333, 0.4568], ["N", 1.0, 0.3333, 0.4568], ["Ga", 0.1667, 0.6667, 0.4166], ["Ga", 0.3333, 1.0, 0.4166], ["Ga", 0.1667, 0.1667, 0.4166], ["Ga", 0.3333, 0.5, 0.4166], ["Ga", 0.5, 0.8333, 0.4166], ["Ga", 0.5, 0.3333, 0.4166], ["Ga", 0.6667, 0.6667, 0.4166], ["Ga", 0.8333, 1.0, 0.4166], ["Ga", 0.6667, 0.1667, 0.4166], ["Ga", 0.8333, 0.5, 0.4166], ["Ga", 0.0, 0.8333, 0.4166], ["Ga", 1.0, 0.3333, 0.4166], ["N", 0.0, 0.5, 0.4034], ["N", 0.1667, 0.8333, 0.4034], ["N", 0.0, 0.0, 0.4034], ["N", 0.1667, 0.3333, 0.4034], ["N", 0.3333, 0.6667, 0.4034], ["N", 0.3333, 0.1667, 0.4034], ["N", 0.5, 0.5, 0.4034], ["N", 0.6667, 0.8333, 0.4034], ["N", 0.5, 0.0, 0.4034], ["N", 0.6667, 0.3333, 0.4034], ["N", 0.8333, 0.6667, 0.4034], ["N", 0.8333, 0.1667, 0.4034], ["Ga", 0.0, 0.5, 0.3632], ["Ga", 0.1667, 0.8333, 0.3632], ["Ga", 0.0, 0.0, 0.3632], ["Ga", 0.1667, 0.3333, 0.3632], ["Ga", 0.3333, 0.6667, 0.3632], ["Ga", 0.3333, 0.1667, 0.3632], ["Ga", 0.5, 0.5, 0.3632], ["Ga", 0.6667, 0.8333, 0.3632], ["Ga", 0.5, 0.0, 0.3632], ["Ga", 0.6667, 0.3333, 0.3632], ["Ga", 0.8333, 0.6667, 0.3632], ["Ga", 0.8333, 0.1667, 0.3632], ["N", 0.1667, 0.6667, 0.35], ["N", 0.3333, 1.0, 0.35], ["N", 0.1667, 0.1667, 0.35], ["N", 0.3333, 0.5, 0.35], ["N", 0.5, 0.8333, 0.35], ["N", 0.5, 0.3333, 0.35], ["N", 0.6667, 0.6667, 0.35], ["N", 0.8333, 1.0, 0.35], ["N", 0.6667, 0.1667, 0.35], ["N", 0.8333, 0.5, 0.35], ["N", 0.0, 0.8333, 0.35], ["N", 1.0, 0.3333, 0.35], ["H", 0.3333, 1.0, 0.3291], ["H", 0.1667, 0.1667, 0.3291], ["H", 0.3333, 0.5, 0.3291], ["H", 0.5, 0.8333, 0.3291], ["H", 0.6667, 0.6667, 0.3291], ["H", 0.6667, 0.1667, 0.3291], ["H", 0.8333, 0.5, 0.3291], ["H", 0.0, 0.8333, 0.3291], ["H", 1.0, 0.3333, 0.3291], ["Ga", 0.9981, 0.4935, 0.9981], ["Ga", 0.1677, 0.8294, 0.0006], ["Ga", 0.0055, 0.9966, 0.9976], ["Ga", 0.1648, 0.3289, 0.9987], ["Ga", 0.3344, 0.6641, 0.0068], ["Ga", 0.3362, 0.1652, 0.9991], ["Ga", 0.5034, 0.5022, 0.9981], ["Ga", 0.6686, 0.8297, 0.0025], ["Ga", 0.499, 0.9971, 0.9972], ["Ga", 0.668, 0.3315, 0.0064], ["Ga", 0.834, 0.6666, 0.9966], ["Ga", 0.834, 0.161, 0.001], ["N", 0.1638, 0.6595, 0.0131], ["N", 0.3362, 0.9985, 0.0129], ["N", 0.1697, 0.1664, 0.0126], ["N", 0.3322, 0.4954, 0.0131], ["N", 0.4991, 0.8329, 0.0141], ["N", 0.5009, 0.3331, 0.0129], ["N", 0.6685, 0.6622, 0.0137], ["N", 0.8398, 0.9982, 0.0135], ["N", 0.6665, 0.1631, 0.0134], ["N", 0.8358, 0.4996, 0.0126], ["N", 0.0001, 0.829, 0.0129], ["N", 0.9996, 0.3305, 0.0131], ["Ga", 0.1647, 0.6659, 0.0538], ["Ga", 0.3342, 0.0002, 0.0528], ["Ga", 0.1663, 0.1659, 0.0526], ["Ga", 0.333, 0.4973, 0.0536], ["Ga", 0.5012, 0.8352, 0.0541], ["Ga", 0.4983, 0.3331, 0.0535], ["Ga", 0.6675, 0.6654, 0.0531], ["Ga", 0.8357, 0.0001, 0.0533], ["Ga", 0.6664, 0.1645, 0.0538], ["Ga", 0.8355, 0.5026, 0.0533], ["Ga", 0.9992, 0.8331, 0.0526], ["Ga", 0.0005, 0.3334, 0.0529], ["N", 0.0, 0.5, 0.0665], ["N", 0.1667, 0.8333, 0.0665], ["N", 0.0, 0.0, 0.0665], ["N", 0.1667, 0.3333, 0.0665], ["N", 0.3333, 0.6667, 0.0665], ["N", 0.3333, 0.1667, 0.0665], ["N", 0.5, 0.5, 0.0665], ["N", 0.6667, 0.8333, 0.0665], ["N", 0.5, 0.0, 0.0665], ["N", 0.6667, 0.3333, 0.0665], ["N", 0.8333, 0.6667, 0.0665], ["N", 0.8333, 0.1667, 0.0665], ["Ga", 0.0, 0.5, 0.1068], ["Ga", 0.1667, 0.8333, 0.1068], ["Ga", 0.0, 0.0, 0.1068], ["Ga", 0.1667, 0.3333, 0.1068], ["Ga", 0.3333, 0.6667, 0.1068], ["Ga", 0.3333, 0.1667, 0.1068], ["Ga", 0.5, 0.5, 0.1068], ["Ga", 0.6667, 0.8333, 0.1068], ["Ga", 0.5, 0.0, 0.1068], ["Ga", 0.6667, 0.3333, 0.1068], ["Ga", 0.8333, 0.6667, 0.1068], ["Ga", 0.8333, 0.1667, 0.1068], ["N", 0.1667, 0.6667, 0.1199], ["N", 0.3333, 1.0, 0.1199], ["N", 0.1667, 0.1667, 0.1199], ["N", 0.3333, 0.5, 0.1199], ["N", 0.5, 0.8333, 0.1199], ["N", 0.5, 0.3333, 0.1199], ["N", 0.6667, 0.6667, 0.1199], ["N", 0.8333, 1.0, 0.1199], ["N", 0.6667, 0.1667, 0.1199], ["N", 0.8333, 0.5, 0.1199], ["N", 0.0, 0.8333, 0.1199], ["N", 1.0, 0.3333, 0.1199], ["Ga", 0.1667, 0.6667, 0.1602], ["Ga", 0.3333, 1.0, 0.1602], ["Ga", 0.1667, 0.1667, 0.1602], ["Ga", 0.3333, 0.5, 0.1602], ["Ga", 0.5, 0.8333, 0.1602], ["Ga", 0.5, 0.3333, 0.1602], ["Ga", 0.6667, 0.6667, 0.1602], ["Ga", 0.8333, 1.0, 0.1602], ["Ga", 0.6667, 0.1667, 0.1602], ["Ga", 0.8333, 0.5, 0.1602], ["Ga", 0.0, 0.8333, 0.1602], ["Ga", 1.0, 0.3333, 0.1602], ["N", 0.0, 0.5, 0.1733], ["N", 0.1667, 0.8333, 0.1733], ["N", 0.0, 0.0, 0.1733], ["N", 0.1667, 0.3333, 0.1733], ["N", 0.3333, 0.6667, 0.1733], ["N", 0.3333, 0.1667, 0.1733], ["N", 0.5, 0.5, 0.1733], ["N", 0.6667, 0.8333, 0.1733], ["N", 0.5, 0.0, 0.1733], ["N", 0.6667, 0.3333, 0.1733], ["N", 0.8333, 0.6667, 0.1733], ["N", 0.8333, 0.1667, 0.1733], ["Ga", 0.0, 0.5, 0.2135], ["Ga", 0.1667, 0.8333, 0.2135], ["Ga", 0.0, 0.0, 0.2135], ["Ga", 0.1667, 0.3333, 0.2135], ["Ga", 0.3333, 0.6667, 0.2135], ["Ga", 0.3333, 0.1667, 0.2135], ["Ga", 0.5, 0.5, 0.2135], ["Ga", 0.6667, 0.8333, 0.2135], ["Ga", 0.5, 0.0, 0.2135], ["Ga", 0.6667, 0.3333, 0.2135], ["Ga", 0.8333, 0.6667, 0.2135], ["Ga", 0.8333, 0.1667, 0.2135], ["N", 0.1667, 0.6667, 0.2267], ["N", 0.3333, 1.0, 0.2267], ["N", 0.1667, 0.1667, 0.2267], ["N", 0.3333, 0.5, 0.2267], ["N", 0.5, 0.8333, 0.2267], ["N", 0.5, 0.3333, 0.2267], ["N", 0.6667, 0.6667, 0.2267], ["N", 0.8333, 1.0, 0.2267], ["N", 0.6667, 0.1667, 0.2267], ["N", 0.8333, 0.5, 0.2267], ["N", 0.0, 0.8333, 0.2267], ["N", 1.0, 0.3333, 0.2267], ["H", 0.3333, 1.0, 0.2477], ["H", 0.1667, 0.1667, 0.2477], ["H", 0.3333, 0.5, 0.2477], ["H", 0.5, 0.8333, 0.2477], ["H", 0.6667, 0.6667, 0.2477], ["H", 0.6667, 0.1667, 0.2477], ["H", 0.8333, 0.5, 0.2477], ["H", 0.0, 0.8333, 0.2477], ["H", 1.0, 0.3333, 0.2477], ["O", 0.8235, 0.1519, 0.6152], ["Ga", 0.9142, 0.8095, 0.7948], ["Sr", 0.6219, 0.4371, 0.6988], ["O", 0.4858, 0.394, 0.7761], ["O", 0.8341, 0.1542, 0.9628], ["Sr", 0.3119, 0.9725, 0.7624], ["Ga", 0.1467, 0.6467, 0.6253], ["O", 0.9194, 0.5013, 0.8017], ["O", 0.1933, 0.6359, 0.776], ["O", 0.6627, 0.835, 0.9662], ["Ga", 0.3488, 0.2585, 0.7981], ["Ga", 0.6712, 0.9855, 0.9483], ["Sr", 0.9884, 0.3185, 0.6483], ["O", 0.3257, 0.8863, 0.8085], ["O", 0.4465, 0.1909, 0.8165], ["Ga", 0.7107, 0.984, 0.6969], ["Ga", 0.6081, 0.6746, 0.6364], ["O", 0.5092, 0.0138, 0.6149], ["Ga", 0.2588, 0.8917, 0.8861], ["O", 0.8454, 0.9562, 0.681], ["Ga", 0.8308, 0.8212, 0.8589], ["O", 0.0316, 0.0874, 0.7331], ["O", 0.9343, 0.9861, 0.7977], ["O", 0.9628, 0.2182, 0.7713], ["O", 0.4976, 0.7848, 0.7761], ["O", 0.9872, 0.4955, 0.6134], ["O", 0.1569, 0.3283, 0.612], ["O", 0.3767, 0.3331, 0.7134], ["O", 0.2511, 0.4326, 0.7598], ["O", 0.812, 0.1663, 0.7151], ["Ga", 0.0163, 0.6224, 0.7744], ["Sr", 0.1809, 0.0988, 0.6966], ["O", 0.6372, 0.3021, 0.614], ["O", 0.1241, 0.7031, 0.8829], ["O", 0.3398, 0.6185, 0.8241], ["O", 0.9082, 0.0048, 0.8656], ["Sr", 0.5391, 0.5986, 0.8083], ["Ga", 0.6263, 0.5827, 0.8708], ["O", 0.1799, 0.2392, 0.8866], ["Ga", 0.203, 0.9884, 0.9495], ["Ga", 0.8422, 0.7921, 0.6824], ["O", 0.8288, 0.7002, 0.7153], ["O", 0.4811, 0.1788, 0.6687], ["O", 0.9885, 0.4752, 0.9602], ["Ga", 0.6669, 0.0049, 0.6297], ["O", 0.4184, 0.8809, 0.8816], ["Sr", 0.1257, 0.7303, 0.6945], ["O", 0.5365, 0.5192, 0.6153], ["O", 0.0185, 0.5643, 0.7376], ["O", 0.7447, 0.7122, 0.7774], ["Ga", 0.0114, 0.8525, 0.6288], ["Ga", 0.4904, 0.753, 0.7384], ["O", 0.1399, 0.8059, 0.614], ["Ga", 0.4331, 0.029, 0.8324], ["Sr", 0.6606, 0.983, 0.873], ["Ga", 0.9782, 0.2184, 0.7328], ["Sr", 0.6626, 0.68, 0.9337], ["O", 0.1455, 0.3261, 0.9609], ["Ga", 0.1831, 0.5378, 0.7426], ["O", 0.8327, 0.6574, 0.9599], ["Ga", 0.1895, 0.1989, 0.6282], ["O", 0.1838, 0.5935, 0.659], ["O", 0.0419, 0.996, 0.9607], ["Ga", 0.048, 0.1029, 0.7707], ["Sr", 0.7882, 0.5053, 0.637], ["O", 0.8766, 0.4584, 0.6789], ["Ga", 0.3461, 0.7406, 0.7991], ["Sr", 0.3034, 0.4765, 0.6854], ["Sr", 0.9727, 0.0352, 0.9156], ["Sr", 0.9334, 0.5768, 0.8513], ["Ga", 0.9835, 0.316, 0.9478], ["O", 0.8068, 0.6904, 0.8868], ["O", 0.0669, 0.3891, 0.7145], ["O", 0.9291, 0.784, 0.8321], ["Sr", 0.1201, 0.4102, 0.8071], ["O", 0.957, 0.2722, 0.9111], ["O", 0.7047, 0.6375, 0.6636], ["O", 0.4858, 0.6799, 0.662], ["O", 0.4836, 0.4974, 0.8948], ["Sr", 0.01, 0.6698, 0.9308], ["O", 0.2834, 0.9681, 0.7126], ["Ga", 0.7278, 0.731, 0.7405], ["O", 0.0603, 0.4192, 0.8558], ["O", 0.3216, 0.674, 0.7205], ["Sr", 0.3309, 0.3349, 0.933], ["O", 0.3423, 0.1588, 0.9614], ["O", 0.6293, 0.4741, 0.8427], ["O", 0.0441, 0.0207, 0.6144], ["O", 0.681, 0.8707, 0.7305], ["O", 0.3027, 0.0272, 0.8585], ["O", 0.7261, 0.3461, 0.7311], ["O", 0.0143, 0.8365, 0.666], ["O", 0.1709, 0.2477, 0.6626], ["Sr", 0.1086, 0.0538, 0.8385], ["Sr", 0.67, 0.3344, 0.7946], ["Ga", 0.4855, 0.1584, 0.6314], ["O", 0.6384, 0.7437, 0.8522], ["Ga", 0.4309, 0.0113, 0.6879], ["O", 0.6549, 0.8389, 0.6155], ["O", 0.8484, 0.7172, 0.6128], ["O", 0.2627, 0.3055, 0.8242], ["O", 0.5287, 0.0069, 0.9607], ["O", 0.7222, 0.9409, 0.9164], ["Ga", 0.899, 0.4168, 0.7134], ["Ga", 0.3993, 0.4208, 0.7459], ["Ga", 0.0649, 0.3067, 0.881], ["O", 0.1749, 0.9537, 0.9124], ["O", 0.5341, 0.6028, 0.7339], ["O", 0.2165, 0.1178, 0.7774], ["O", 0.4892, 0.5016, 0.9618], ["O", 0.6171, 0.0747, 0.8311], ["O", 0.1834, 0.8255, 0.9634], ["Ga", 0.6559, 0.1559, 0.7346], ["O", 0.6273, 0.0047, 0.6653], ["O", 0.5444, 0.9956, 0.7145], ["Sr", 0.4045, 0.2867, 0.8626], ["O", 0.3264, 0.6996, 0.6132], ["Ga", 0.3799, 0.7501, 0.6512], ["Sr", 0.7104, 0.0094, 0.7916], ["Sr", 0.3096, 0.6396, 0.8715], ["O", 0.3299, 0.8708, 0.6633], ["O", 0.3328, 0.1672, 0.6151], ["O", 0.0459, 0.7991, 0.7741], ["O", 0.5958, 0.1176, 0.7692]]}, "structure_after_r2scan": {"lattice_angstrom": [[9.567, 5.524, 0.0], [-9.567, 5.524, 0.0], [0.0, 0.0, 48.648]], "sites_fractional": [["Ga", 0.9921, 0.4948, 0.5752], ["Ga", 0.1647, 0.8315, 0.5759], ["Ga", 0.0036, 0.0051, 0.5765], ["Ga", 0.1659, 0.3378, 0.5756], ["Ga", 0.3355, 0.6706, 0.5759], ["Ga", 0.3328, 0.1685, 0.5766], ["Ga", 0.5012, 0.5027, 0.5784], ["Ga", 0.6678, 0.8341, 0.5771], ["Ga", 0.5015, 0.0016, 0.5772], ["Ga", 0.6594, 0.3281, 0.5767], ["Ga", 0.8333, 0.6742, 0.5758], ["Ga", 0.8333, 0.1673, 0.5761], ["N", 0.1635, 0.6642, 0.5633], ["N", 0.3332, 0.9999, 0.5646], ["N", 0.1685, 0.1699, 0.5631], ["N", 0.3356, 0.5043, 0.5638], ["N", 0.5024, 0.8369, 0.5637], ["N", 0.4968, 0.3348, 0.5636], ["N", 0.6653, 0.6692, 0.5632], ["N", 0.8348, 0.9994, 0.5638], ["N", 0.6658, 0.1663, 0.5629], ["N", 0.8268, 0.5006, 0.5642], ["N", 0.0028, 0.8382, 0.5629], ["N", 0.9972, 0.333, 0.5625], ["Ga", 0.1663, 0.6662, 0.5232], ["Ga", 0.3338, 0.0003, 0.5238], ["Ga", 0.1671, 0.167, 0.5233], ["Ga", 0.3343, 0.5007, 0.5237], ["Ga", 0.5008, 0.8342, 0.5235], ["Ga", 0.4996, 0.3341, 0.5237], ["Ga", 0.6659, 0.6669, 0.5235], ["Ga", 0.8335, 0.9996, 0.5236], ["Ga", 0.6666, 0.1667, 0.5233], ["Ga", 0.8318, 0.4999, 0.5236], ["Ga", 0.0004, 0.8342, 0.5231], ["Ga", 0.9996, 0.333, 0.5229], ["N", 0.0, 0.5, 0.5102], ["N", 0.1667, 0.8333, 0.5102], ["N", 0.0, 0.0, 0.5102], ["N", 0.1667, 0.3333, 0.5102], ["N", 0.3333, 0.6667, 0.5102], ["N", 0.3333, 0.1667, 0.5102], ["N", 0.5, 0.5, 0.5102], ["N", 0.6667, 0.8333, 0.5102], ["N", 0.5, 0.0, 0.5102], ["N", 0.6667, 0.3333, 0.5102], ["N", 0.8333, 0.6667, 0.5102], ["N", 0.8333, 0.1667, 0.5102], ["Ga", 0.0, 0.5, 0.47], ["Ga", 0.1667, 0.8333, 0.47], ["Ga", 0.0, 0.0, 0.47], ["Ga", 0.1667, 0.3333, 0.47], ["Ga", 0.3333, 0.6667, 0.47], ["Ga", 0.3333, 0.1667, 0.47], ["Ga", 0.5, 0.5, 0.47], ["Ga", 0.6667, 0.8333, 0.47], ["Ga", 0.5, 0.0, 0.47], ["Ga", 0.6667, 0.3333, 0.47], ["Ga", 0.8333, 0.6667, 0.47], ["Ga", 0.8333, 0.1667, 0.47], ["N", 0.1667, 0.6667, 0.4568], ["N", 0.3333, 1.0, 0.4568], ["N", 0.1667, 0.1667, 0.4568], ["N", 0.3333, 0.5, 0.4568], ["N", 0.5, 0.8333, 0.4568], ["N", 0.5, 0.3333, 0.4568], ["N", 0.6667, 0.6667, 0.4568], ["N", 0.8333, 1.0, 0.4568], ["N", 0.6667, 0.1667, 0.4568], ["N", 0.8333, 0.5, 0.4568], ["N", 0.0, 0.8333, 0.4568], ["N", 1.0, 0.3333, 0.4568], ["Ga", 0.1667, 0.6667, 0.4166], ["Ga", 0.3333, 1.0, 0.4166], ["Ga", 0.1667, 0.1667, 0.4166], ["Ga", 0.3333, 0.5, 0.4166], ["Ga", 0.5, 0.8333, 0.4166], ["Ga", 0.5, 0.3333, 0.4166], ["Ga", 0.6667, 0.6667, 0.4166], ["Ga", 0.8333, 1.0, 0.4166], ["Ga", 0.6667, 0.1667, 0.4166], ["Ga", 0.8333, 0.5, 0.4166], ["Ga", 0.0, 0.8333, 0.4166], ["Ga", 1.0, 0.3333, 0.4166], ["N", 0.0, 0.5, 0.4034], ["N", 0.1667, 0.8333, 0.4034], ["N", 0.0, 0.0, 0.4034], ["N", 0.1667, 0.3333, 0.4034], ["N", 0.3333, 0.6667, 0.4034], ["N", 0.3333, 0.1667, 0.4034], ["N", 0.5, 0.5, 0.4034], ["N", 0.6667, 0.8333, 0.4034], ["N", 0.5, 0.0, 0.4034], ["N", 0.6667, 0.3333, 0.4034], ["N", 0.8333, 0.6667, 0.4034], ["N", 0.8333, 0.1667, 0.4034], ["Ga", 0.0, 0.5, 0.3632], ["Ga", 0.1667, 0.8333, 0.3632], ["Ga", 0.0, 0.0, 0.3632], ["Ga", 0.1667, 0.3333, 0.3632], ["Ga", 0.3333, 0.6667, 0.3632], ["Ga", 0.3333, 0.1667, 0.3632], ["Ga", 0.5, 0.5, 0.3632], ["Ga", 0.6667, 0.8333, 0.3632], ["Ga", 0.5, 0.0, 0.3632], ["Ga", 0.6667, 0.3333, 0.3632], ["Ga", 0.8333, 0.6667, 0.3632], ["Ga", 0.8333, 0.1667, 0.3632], ["N", 0.1667, 0.6667, 0.35], ["N", 0.3333, 1.0, 0.35], ["N", 0.1667, 0.1667, 0.35], ["N", 0.3333, 0.5, 0.35], ["N", 0.5, 0.8333, 0.35], ["N", 0.5, 0.3333, 0.35], ["N", 0.6667, 0.6667, 0.35], ["N", 0.8333, 1.0, 0.35], ["N", 0.6667, 0.1667, 0.35], ["N", 0.8333, 0.5, 0.35], ["N", 0.0, 0.8333, 0.35], ["N", 1.0, 0.3333, 0.35], ["H", 0.3333, 1.0, 0.3291], ["H", 0.1667, 0.1667, 0.3291], ["H", 0.3333, 0.5, 0.3291], ["H", 0.5, 0.8333, 0.3291], ["H", 0.6667, 0.6667, 0.3291], ["H", 0.6667, 0.1667, 0.3291], ["H", 0.8333, 0.5, 0.3291], ["H", 0.0, 0.8333, 0.3291], ["H", 1.0, 0.3333, 0.3291], ["Ga", 0.9977, 0.495, 0.9982], ["Ga", 0.1669, 0.8306, 0.0004], ["Ga", 0.0046, 0.998, 0.9979], ["Ga", 0.1647, 0.3307, 0.999], ["Ga", 0.3347, 0.6657, 0.0066], ["Ga", 0.3353, 0.1663, 0.999], ["Ga", 0.5027, 0.5031, 0.9982], ["Ga", 0.6678, 0.8312, 0.0026], ["Ga", 0.499, 0.9994, 0.9976], ["Ga", 0.668, 0.3328, 0.0062], ["Ga", 0.8334, 0.6679, 0.9969], ["Ga", 0.834, 0.1625, 0.0013], ["N", 0.1639, 0.6611, 0.0129], ["N", 0.3354, 0.9997, 0.0129], ["N", 0.1693, 0.1676, 0.0127], ["N", 0.3322, 0.497, 0.0132], ["N", 0.4987, 0.8347, 0.0143], ["N", 0.5006, 0.3336, 0.0128], ["N", 0.6679, 0.6638, 0.0137], ["N", 0.8392, 0.9994, 0.0136], ["N", 0.667, 0.1647, 0.0136], ["N", 0.8357, 0.501, 0.0126], ["N", 0.9999, 0.8306, 0.013], ["N", 0.9995, 0.3321, 0.0133], ["Ga", 0.1647, 0.6661, 0.0537], ["Ga", 0.334, 0.0003, 0.0527], ["Ga", 0.1663, 0.1661, 0.0526], ["Ga", 0.333, 0.4977, 0.0536], ["Ga", 0.501, 0.8353, 0.0541], ["Ga", 0.4982, 0.3332, 0.0534], ["Ga", 0.6674, 0.6657, 0.053], ["Ga", 0.8357, 0.0002, 0.0533], ["Ga", 0.6665, 0.1649, 0.0538], ["Ga", 0.8354, 0.5026, 0.0532], ["Ga", 0.9991, 0.8333, 0.0526], ["Ga", 0.0004, 0.3335, 0.053], ["N", 0.0, 0.5, 0.0665], ["N", 0.1667, 0.8333, 0.0665], ["N", 0.0, 0.0, 0.0665], ["N", 0.1667, 0.3333, 0.0665], ["N", 0.3333, 0.6667, 0.0665], ["N", 0.3333, 0.1667, 0.0665], ["N", 0.5, 0.5, 0.0665], ["N", 0.6667, 0.8333, 0.0665], ["N", 0.5, 0.0, 0.0665], ["N", 0.6667, 0.3333, 0.0665], ["N", 0.8333, 0.6667, 0.0665], ["N", 0.8333, 0.1667, 0.0665], ["Ga", 0.0, 0.5, 0.1068], ["Ga", 0.1667, 0.8333, 0.1068], ["Ga", 0.0, 0.0, 0.1068], ["Ga", 0.1667, 0.3333, 0.1068], ["Ga", 0.3333, 0.6667, 0.1068], ["Ga", 0.3333, 0.1667, 0.1068], ["Ga", 0.5, 0.5, 0.1068], ["Ga", 0.6667, 0.8333, 0.1068], ["Ga", 0.5, 0.0, 0.1068], ["Ga", 0.6667, 0.3333, 0.1068], ["Ga", 0.8333, 0.6667, 0.1068], ["Ga", 0.8333, 0.1667, 0.1068], ["N", 0.1667, 0.6667, 0.1199], ["N", 0.3333, 1.0, 0.1199], ["N", 0.1667, 0.1667, 0.1199], ["N", 0.3333, 0.5, 0.1199], ["N", 0.5, 0.8333, 0.1199], ["N", 0.5, 0.3333, 0.1199], ["N", 0.6667, 0.6667, 0.1199], ["N", 0.8333, 1.0, 0.1199], ["N", 0.6667, 0.1667, 0.1199], ["N", 0.8333, 0.5, 0.1199], ["N", 0.0, 0.8333, 0.1199], ["N", 1.0, 0.3333, 0.1199], ["Ga", 0.1667, 0.6667, 0.1602], ["Ga", 0.3333, 1.0, 0.1602], ["Ga", 0.1667, 0.1667, 0.1602], ["Ga", 0.3333, 0.5, 0.1602], ["Ga", 0.5, 0.8333, 0.1602], ["Ga", 0.5, 0.3333, 0.1602], ["Ga", 0.6667, 0.6667, 0.1602], ["Ga", 0.8333, 1.0, 0.1602], ["Ga", 0.6667, 0.1667, 0.1602], ["Ga", 0.8333, 0.5, 0.1602], ["Ga", 0.0, 0.8333, 0.1602], ["Ga", 1.0, 0.3333, 0.1602], ["N", 0.0, 0.5, 0.1733], ["N", 0.1667, 0.8333, 0.1733], ["N", 0.0, 0.0, 0.1733], ["N", 0.1667, 0.3333, 0.1733], ["N", 0.3333, 0.6667, 0.1733], ["N", 0.3333, 0.1667, 0.1733], ["N", 0.5, 0.5, 0.1733], ["N", 0.6667, 0.8333, 0.1733], ["N", 0.5, 0.0, 0.1733], ["N", 0.6667, 0.3333, 0.1733], ["N", 0.8333, 0.6667, 0.1733], ["N", 0.8333, 0.1667, 0.1733], ["Ga", 0.0, 0.5, 0.2135], ["Ga", 0.1667, 0.8333, 0.2135], ["Ga", 0.0, 0.0, 0.2135], ["Ga", 0.1667, 0.3333, 0.2135], ["Ga", 0.3333, 0.6667, 0.2135], ["Ga", 0.3333, 0.1667, 0.2135], ["Ga", 0.5, 0.5, 0.2135], ["Ga", 0.6667, 0.8333, 0.2135], ["Ga", 0.5, 0.0, 0.2135], ["Ga", 0.6667, 0.3333, 0.2135], ["Ga", 0.8333, 0.6667, 0.2135], ["Ga", 0.8333, 0.1667, 0.2135], ["N", 0.1667, 0.6667, 0.2267], ["N", 0.3333, 1.0, 0.2267], ["N", 0.1667, 0.1667, 0.2267], ["N", 0.3333, 0.5, 0.2267], ["N", 0.5, 0.8333, 0.2267], ["N", 0.5, 0.3333, 0.2267], ["N", 0.6667, 0.6667, 0.2267], ["N", 0.8333, 1.0, 0.2267], ["N", 0.6667, 0.1667, 0.2267], ["N", 0.8333, 0.5, 0.2267], ["N", 0.0, 0.8333, 0.2267], ["N", 1.0, 0.3333, 0.2267], ["H", 0.3333, 1.0, 0.2477], ["H", 0.1667, 0.1667, 0.2477], ["H", 0.3333, 0.5, 0.2477], ["H", 0.5, 0.8333, 0.2477], ["H", 0.6667, 0.6667, 0.2477], ["H", 0.6667, 0.1667, 0.2477], ["H", 0.8333, 0.5, 0.2477], ["H", 0.0, 0.8333, 0.2477], ["H", 1.0, 0.3333, 0.2477], ["O", 0.8257, 0.1521, 0.6132], ["Ga", 0.898, 0.8036, 0.7956], ["Sr", 0.6042, 0.4231, 0.699], ["O", 0.4675, 0.3912, 0.7757], ["O", 0.8338, 0.157, 0.9632], ["Sr", 0.2967, 0.984, 0.7632], ["Ga", 0.1398, 0.6396, 0.6253], ["O", 0.9122, 0.5085, 0.8016], ["O", 0.1875, 0.6445, 0.7765], ["O", 0.6564, 0.8378, 0.9664], ["Ga", 0.3417, 0.2656, 0.8002], ["Ga", 0.6691, 0.9904, 0.9485], ["Sr", 0.9648, 0.2985, 0.65], ["O", 0.322, 0.8986, 0.8075], ["O", 0.4511, 0.2067, 0.817], ["Ga", 0.728, 0.993, 0.6987], ["Ga", 0.6016, 0.6725, 0.6367], ["O", 0.514, 0.0139, 0.616], ["Ga", 0.2507, 0.8919, 0.8862], ["O", 0.8627, 0.9515, 0.6869], ["Ga", 0.8276, 0.832, 0.8588], ["O", 0.0417, 0.1056, 0.7376], ["O", 0.9018, 0.9722, 0.7982], ["O", 0.9553, 0.2236, 0.7754], ["O", 0.4916, 0.7875, 0.7765], ["O", 0.9816, 0.4886, 0.6136], ["O", 0.1543, 0.3255, 0.6125], ["O", 0.3609, 0.3296, 0.7137], ["O", 0.2352, 0.4329, 0.7601], ["O", 0.8147, 0.1634, 0.7201], ["Ga", 0.0106, 0.6305, 0.7746], ["Sr", 0.143, 0.0824, 0.6971], ["O", 0.6348, 0.3031, 0.6139], ["O", 0.1103, 0.7049, 0.8821], ["O", 0.332, 0.6309, 0.8253], ["O", 0.9069, 0.0165, 0.8656], ["Sr", 0.5255, 0.6, 0.8095], ["Ga", 0.6216, 0.5948, 0.8715], ["O", 0.1779, 0.2375, 0.8868], ["Ga", 0.1973, 0.9895, 0.9493], ["Ga", 0.8332, 0.7762, 0.6838], ["O", 0.8103, 0.6814, 0.7164], ["O", 0.49, 0.1871, 0.669], ["O", 0.9863, 0.4769, 0.9603], ["Ga", 0.6751, 0.009, 0.6301], ["O", 0.4051, 0.8722, 0.8857], ["Sr", 0.1308, 0.7331, 0.6947], ["O", 0.523, 0.5183, 0.6154], ["O", 0.0128, 0.5718, 0.7378], ["O", 0.7316, 0.6897, 0.7779], ["Ga", 0.0042, 0.8457, 0.6291], ["Ga", 0.4853, 0.7579, 0.7387], ["O", 0.1336, 0.7999, 0.6143], ["Ga", 0.4293, 0.0404, 0.8316], ["Sr", 0.6435, 0.9753, 0.8738], ["Ga", 0.9864, 0.2356, 0.7372], ["Sr", 0.6582, 0.683, 0.9341], ["O", 0.1461, 0.3317, 0.9614], ["Ga", 0.1783, 0.5477, 0.7432], ["O", 0.8283, 0.6577, 0.9601], ["Ga", 0.1855, 0.1962, 0.6289], ["O", 0.1834, 0.6004, 0.6596], ["O", 0.0371, 0.997, 0.9609], ["Ga", 0.0305, 0.1, 0.775], ["Sr", 0.7864, 0.5021, 0.6382], ["O", 0.8754, 0.4568, 0.6792], ["Ga", 0.341, 0.7506, 0.7994], ["Sr", 0.2967, 0.4756, 0.6851], ["Sr", 0.9671, 0.0336, 0.9158], ["Sr", 0.9163, 0.5755, 0.8513], ["Ga", 0.9831, 0.3181, 0.948], ["O", 0.8011, 0.7038, 0.8876], ["O", 0.0625, 0.3952, 0.7156], ["O", 0.9259, 0.7899, 0.8329], ["Sr", 0.1143, 0.4193, 0.8087], ["O", 0.9598, 0.2714, 0.9117], ["O", 0.6938, 0.63, 0.6639], ["O", 0.4873, 0.6907, 0.6625], ["O", 0.4774, 0.5082, 0.8952], ["Sr", 0.0043, 0.671, 0.9306], ["O", 0.2762, 0.9758, 0.7125], ["Ga", 0.7133, 0.7203, 0.7414], ["O", 0.0507, 0.416, 0.8569], ["O", 0.3164, 0.6814, 0.7208], ["Sr", 0.3266, 0.3379, 0.9329], ["O", 0.3372, 0.16, 0.9612], ["O", 0.6281, 0.4854, 0.8441], ["O", 0.0407, 0.0161, 0.615], ["O", 0.6763, 0.8673, 0.731], ["O", 0.3029, 0.0321, 0.859], ["O", 0.7204, 0.3452, 0.7313], ["O", 0.0031, 0.8191, 0.6661], ["O", 0.1624, 0.2432, 0.6632], ["Sr", 0.108, 0.0561, 0.8391], ["Sr", 0.6646, 0.3504, 0.7904], ["Ga", 0.4862, 0.1584, 0.6318], ["O", 0.6358, 0.7534, 0.8519], ["Ga", 0.4254, 0.0212, 0.6893], ["O", 0.6557, 0.8396, 0.616], ["O", 0.8415, 0.7113, 0.6129], ["O", 0.2685, 0.3249, 0.8267], ["O", 0.5286, 0.0148, 0.9611], ["O", 0.7196, 0.9455, 0.9167], ["Ga", 0.8949, 0.4221, 0.7142], ["Ga", 0.3823, 0.42, 0.7458], ["Ga", 0.0574, 0.2976, 0.8803], ["O", 0.1664, 0.9543, 0.9124], ["O", 0.5189, 0.6013, 0.7346], ["O", 0.1916, 0.1084, 0.7865], ["O", 0.4873, 0.5022, 0.962], ["O", 0.6072, 0.0733, 0.8327], ["O", 0.1788, 0.8268, 0.9632], ["Ga", 0.6518, 0.1541, 0.7349], ["O", 0.7041, 0.0613, 0.6653], ["O", 0.5485, 0.0008, 0.7122], ["Sr", 0.4056, 0.2946, 0.8638], ["O", 0.3204, 0.6955, 0.6132], ["Ga", 0.3747, 0.7509, 0.6505], ["Sr", 0.6975, 0.0165, 0.7931], ["Sr", 0.2907, 0.6337, 0.873], ["O", 0.3443, 0.8838, 0.6636], ["O", 0.3307, 0.1649, 0.6158], ["O", 0.0353, 0.8055, 0.7743], ["O", 0.579, 0.1188, 0.7686]]}, "definitions": "The barrier for holes is the channel's valence edge less the insulator's, and that for electrons is the insulator's conduction edge less the channel's. By our own rule, the glass's valence edge passes over one filled level for every 20 anions, which in oxides usually puts it 0.2 to 0.7 eV under the highest, and with nitrogen can put it further. Its conduction edge passes over up to as many empty levels that are spread over fewer than ten atoms.", "run_times": ["r²SCAN and HSE06 on the channel's crystal (4 atoms): 11 s on 16 vCPUs (Intel Xeon).", "melt, quench and vibrations of the glass with PET-MAD, 6 runs (115 atoms): 1,985 to 2,246 s each on 4 vCPUs (AMD EPYC).", "r²SCAN relaxation of the glass in the DFT code, 6 runs (115 atoms): 296 to 980 s each on 16 vCPUs (AMD EPYC, Intel Xeon).", "levels of the glass in the DFT code, once with HSE06 and twice with dielectric-dependent PBE0, 6 runs (115 atoms): 406 to 691 s each on 16 vCPUs (AMD EPYC, Intel Xeon).", "melt and quench of the insulator on the channel with PET-MAD, 10 runs (292 atoms): 521 to 1,755 s each on 16 vCPUs (AMD EPYC, Intel Xeon).", "r²SCAN relaxation of the stack in the DFT code, 10 runs (382 atoms): 406 to 912 s each on 16 vCPUs (Intel Xeon)."]}